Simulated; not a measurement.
{"formula": "RbI", "space_group": "Fm-3m", "property": "relaxed structure and ground state", "method": {"name": "PBEsol", "program": "dft", "in_general": "The crystal is relaxed with density functional theory in a plane-wave PAW code, using PBEsol, a GGA functional, with spin. DFT starts from a learned potential's guess (PET-MAD or PET-OMat) where that lies near the starting structure, and from the starting structure too where the guess goes far. A few collinear magnetic orders are tried wherever a moment survives, and the relaxation keeps the starting symmetry unless such an order lowers it. All this is at 0 K, for perfectly ordered crystals, without zero-point energy, spin–orbit coupling, a Hubbard U or long-range dispersion forces.", "caveats": ["Spin–orbit coupling, which is left out, may narrow this gap. In our tests on 207 iodides, pooled over methods from PBE and r²SCAN to hybrids and G₀W₀, it took 0.2 eV off the gap in the median, and up to 0.5."]}, "values": {"volume_Å3_per_atom": 48.49, "density_g_per_cm3": 3.64, "formation_energy_eV_per_atom": -1.483, "band_gap_eV": 3.79, "least_direct_gap_eV": 3.79, "magnetic_order": "none"}, "structure": {"cell": {"a": 7.293}, "sites": [["Rb", "4a", 0, 0, 0], ["I", "4b", 0.5, 0.5, 0.5]], "relaxed_in": "PBEsol", "starting_structure": "a measured one from the Crystallography Open Database", "before_relaxation": {"space_group": "Fm-3m", "cell": {"a": 7.329}, "sites": [["Rb", "4a", 0, 0, 0], ["I", "4b", 0.5, 0.5, 0.5]]}}, "measured": ["Measured at an unlisted temperature: a = 7.342 Å (Wyckoff, Crystal Structures, volume 1, 1963; COD 9008710). The relaxed volume is 2.0% smaller.", "The calculation began from the structure of COD 9009738 (the Crystallography Open Database).", "That cell is probably in kX units, and so 0.2% too short, which makes its volume 0.6% too small."], "notes_on_the_results": {"notes": ["Relaxed RbI: space group Fm-3m, 2 atoms in the primitive cell, 48.49 Å³ per atom, 3.64 g/cm³", "Neighbours: Rb has 6 I at 3.65 Å [RbI₆ octahedron]. I has 6 Rb at 3.65 Å.", "Formation energy: −1.483 eV per atom, from bcc Rb (space group Im-3m) and solid I₂ (space group Cmce).", "Magnetism: no moments survive from a start with parallel spins.", "Band gap (PBEsol): 3.79 eV, direct, at Γ. Spin–orbit coupling, which is left out, may narrow this gap. In our tests on 207 iodides, pooled over methods from PBE and r²SCAN to hybrids and G₀W₀, it took 0.2 eV off the gap in the median, and up to 0.5."]}, "run_times": {"this_calculation": ["PBEsol single point (2 atoms, 5×5×5 k-mesh, spin-polarised): 4 s on 4 vCPUs (Intel Xeon).", "PBEsol relaxation, 2 runs (2 atoms): 4 s (7×7×7 k-mesh, 2 steps) and 8 s (5×5×5 k-mesh, 5 steps) on 4 vCPUs (Intel Xeon).", "PBEsol single point with band energies, 2 runs (2 atoms, 5×5×5 k-mesh): 1 s (bands at 2 k-points) and 3 s (bands at 29 k-points) on 4 vCPUs (Intel Xeon).", "Together these used 80 vCPU-seconds."]}}